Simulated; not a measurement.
{"formula": "Mg3CrAu12", "space_group": "P4/mmm", "property": "band gap", "method": {"name": "HSE06, without phonons or spin–orbit coupling", "program": "dft", "known_error": "In our tests HSE06 closed several narrow gaps, of up to 0.3 eV, and an optical one of 0.75 eV. A zero can also be false where the real crystal has a lower symmetry."}, "notes": ["The remaining notes are on the crystal's structure and ground state.", "r²SCAN puts the magnetic metals Cr, Fe and Co too low in energy beside many of their compounds, so one that has been made can seem unstable, most of all where that element is among its competing phases.", "r²SCAN can give a metal moments that are too large, or that the real one lacks, and can choose the wrong order."], "caution": "The crystal's structure or ground state is in some doubt; see the notes after the results.", "values": {"band_gap_eV": 0.0}, "structure": {"cell": {"a": 4.096, "c": 16.447}, "sites": [["Mg", "1a", 0, 0, 0], ["Mg", "2g", 0, 0, 0.2514], ["Cr", "1b", 0, 0, 0.5], ["Au", "1c", 0.5, 0.5, 0], ["Au", "1d", 0.5, 0.5, 0.5], ["Au", "2h", 0.5, 0.5, 0.2505], ["Au", "4i", 0, 0.5, 0.1253], ["Au", "4i", 0, 0.5, 0.3756]], "relaxed_in": "r²SCAN", "starting_structure": "a calculated one from the Alexandria database"}, "ground_state": {"method": "r²SCAN", "program": "dft", "energy_above_hull_meV_per_atom": 27, "band_gap_eV": 0.0, "band_gap_with_spin_orbit_eV": 0.0, "magnetic_order": "ferromagnetic", "kind_of_order_is_decided_in_this_method": false}, "notes_on_the_results": {"notes": ["Neither spin has a gap at the Fermi level in HSE06.", "The remaining notes are on the crystal's structure and ground state.", "The magnetic order is undecided, since the lowest states are too close to rank with confidence."]}, "run_times": {"this_property": ["HSE06 single point with band energies (16 atoms, 50 k-points, bands at 9 k-points, spin-polarised): 1.8 min on 16 vCPUs (Intel Xeon).", "HSE06 single point (16 atoms, 50 k-points, spin-polarised): 81 s on 16 vCPUs (Intel Xeon).", "Together these used 50 vCPU-minutes."]}}